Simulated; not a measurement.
{"formula": "TlCr3S5", "space_group": "C2/m", "property": "magnetic ground state among collinear orders", "method": {"name": "r²SCAN", "program": "dft", "known_error": "On insulators without a U in our tests, it told rightly whether a magnet has a net moment or is an antiferromagnet in 124 of 135, missed measured ordered moments by 0.4 μB on average, and gave an order to 9 of 22 that really have none. Its competing phases and elements may have used one too. Put on one zero, their energies agreed within 0.13 meV per atom in nine of ten, but about one magnetic run in fifty ended in another state."}, "notes": ["The moments are spins alone, and a site's is that within a sphere whose radius is about 0.4 of its atom's shortest bond.", "A label such as Cr1 counts that element's sites, in the structure's order.", "The values with spin–orbit coupling rest on a further run, with no atom moved and the spins started along c. All the others leave it out."], "caution": "Some of these results are doubtful; see the notes after them.", "values": {"magnetic_order": "ferrimagnetic", "kind_of_order_is_decided_in_this_method": false, "net_moment_μB_per_formula_unit": 0.0, "site_moments_μB": {"Cr1": 2.75, "Cr2": -2.65, "Cr3": -2.69, "Cr4": 2.66, "S2": -0.03, "S3": 0.08, "S4": -0.05}, "with_spin_orbit": {"sizes_of_spin_moments_μB": {"Cr": {"from": 2.65, "to": 2.75}}}, "without_it_on_the_same_k_points": {"sizes_of_spin_moments_μB": {"Cr": {"from": 2.65, "to": 2.75}}}, "list_of_orders": [{"order": "the ground state's order (spins opposed in all of the Cr3–Cr4 pairs at 3.01 Å, all of the Cr2–Cr4 pairs at 3.43 Å, none of the Cr1–Cr4 pairs at 3.59 Å, none of the Cr2–Cr3 pairs at 4.39 Å and all of the Cr3–Cr4 pairs at 4.62 Å)", "energy_meV_per_magnetic_atom": -4.1}, {"order": "spins opposed in all of the Cr3–Cr4 pairs at 3.01 Å, none of the Cr2–Cr4 pairs at 3.43 Å, none of the Cr1–Cr4 pairs at 3.59 Å, all of the Cr2–Cr3 pairs at 4.39 Å and all of the Cr3–Cr4 pairs at 4.62 Å", "energy_meV_per_magnetic_atom": -3.9}, {"order": "spins opposed in half of the Cr3–Cr4 pairs at 3.01 Å, half of the Cr2–Cr4 pairs at 3.43 Å, half of the Cr1–Cr4 pairs at 3.59 Å, all of the Cr2–Cr3 pairs at 4.39 Å and half of the Cr3–Cr4 pairs at 4.62 Å", "energy_meV_per_magnetic_atom": -1.8}, {"order": "parallel spins", "energy_meV_per_magnetic_atom": 0}]}, "structure": {"cell": {"a": 19.435, "b": 3.501, "c": 12.006, "beta": 122.22}, "sites": [["Tl", "4i", 0.2372, 0, 0.3238], ["Cr", "2a", 0, 0, 0], ["Cr", "2c", 0, 0, 0.5], ["Cr", "4i", 0.3364, 0, 0.1122], ["Cr", "4i", 0.4866, 0, 0.7273], ["S", "4i", 0.0763, 0, 0.8933], ["S", "4i", 0.0911, 0, 0.4179], ["S", "4i", 0.2443, 0, 0.8818], ["S", "4i", 0.4204, 0, 0.8462], ["S", "4i", 0.422, 0, 0.3505]], "relaxed_in": "r²SCAN", "starting_structure": "a calculated one from the Materials Project"}, "ground_state": {"method": "r²SCAN", "program": "dft", "energy_above_hull_meV_per_atom": 0}, "notes_on_the_results": {"notes": ["By their coarse meshes of k-points, the list's energies can be several meV off.", "The magnetic order is undecided, since the lowest states are too close to rank with confidence. One of them has a net moment of 3.0 μB per formula unit, and the values are for another. Spins are opposed in all of the Cr3–Cr4 pairs at 2.91 Å and in all of the Cr2–Cr4 pairs at 3.37 Å.", "This is the lowest state found from 37 collinear starts. The list's distances and energies, per Cr, are from rougher runs with fewer k-points, on the structure relaxed from parallel spins. With the two compared states relaxed and with the full k-points, this state lies 14.5 meV per Cr below parallel spins. The list leaves out further states, from −0.6 up.", "This order ends lower than in the list, after a relaxation that shifts atoms by up to 0.09 Å.", "Without a U, the gap in r²SCAN of a compound with moments on an open d shell can be several times too narrow."]}}